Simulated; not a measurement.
{"formula": "LaGaTe2", "space_group": "P2_1/m", "property": "point defect", "of": {"defect": "Sb on Te's site", "site": ["Te", "2e", 0.7241, 0.25, 0.9306]}, "method": {"name": "HSE06 supercell at one k-point, with the atoms held where r²SCAN+rVV10 left them after a search in PBEsol, and corrected for its size", "program": "VASP 6.6.1, with our DFT code for the band gap and the permittivities, and pydefect 0.10.1 for the correction"}, "notes": ["Charges from +1 to −1 were calculated, in a supercell of 48 atoms whose images lie 11.0 Å apart. There, at one mean-value k-point, away from Γ, VASP relaxed eleven defect structures with PBEsol, and then, with r²SCAN+rVV10, the best at each charge that the defect held. A relaxation stops, often at its first step in the second functional, once it is predicted to gain under 4 meV more in the first or 8 meV in the second, and that gain is counted. One that runs out of steps may have up to 50 meV left. The size correction (after Kumagai and Oba) uses a static permittivity of 20 to 39 by axis. Of two sites it is on the one that is lowest at a charge of −1, by 0.22 eV in PBEsol. Its other charges were started only there, and on another site its levels may differ.", "Only the nearest neighbours are listed, so longer bonds may be left out.", "The remaining notes are on the crystal's structure and ground state.", "The gap in r²SCAN+rVV10 is typically 20 to 30% too narrow, by our tests."], "caution": "Some of these results are doubtful; see the notes after them.", "values": {"host_band_gap_eV": 1.52, "stable_charges": [1, -1], "further_charges_may_be_stable": true, "transition_levels": [{"charges": "+1/-1", "above_valence_band_eV": 0.2, "below_conduction_band_eV": 1.32}]}, "structure": {"cell": {"a": 6.293, "b": 4.503, "c": 8.839, "beta": 110.32}, "sites": [["La", "2e", 0.1359, 0.25, 0.2919], ["Ga", "2e", 0.2663, 0.25, 0.8125], ["Te", "2e", 0.7043, 0.25, 0.4207], ["Te", "2e", 0.7241, 0.25, 0.9306]], "relaxed_in": "r²SCAN+rVV10", "starting_structure": "a calculated one from the Alexandria database"}, "ground_state": {"method": "r²SCAN+rVV10", "program": "our DFT code", "energy_above_hull_meV_per_atom": 23, "magnetic_order": "none"}, "notes_on_the_results": {"notes": ["VASP then ran HSE06 on three of the defect's structures and on the perfect cell, with the atoms held. Those are the states that were stable in r²SCAN or might become so, and the hybrid hasn't tested any other charge. The valence-band top is the perfect cell's highest level, moved by r²SCAN's step from its k-point to the true top, and the gap of 1.5 eV is HSE06's by our DFT code. These values leave out spin–orbit coupling, which narrows the ground state's gap by 0.06 eV.", "As the Fermi level rises through the gap, the defect's charge goes from +1 to −1. (+1/−1) lies 0.20 eV above the valence-band top and 1.32 eV below the conduction-band bottom. It takes more than one electron at once, but there the charge 0 lies 0.03 eV higher, so near that a negative U isn't shown.", "Counting from the valence-band top, the study from r²SCAN+rVV10's energies, in the same gap, has (+1/−1) at 0.13 eV.", "At a charge of −1, it has 3 Ga at 2.69 to 2.96 Å and 2 La at 3.24 Å, where Te had 3 Ga at 2.70 to 3.18 Å and 2 La at 3.30 Å. At a charge of +1, it has 3 Ga at 2.75 to 3.03 Å and 2 La at 3.30 Å, where Te had 3 Ga at 2.70 to 3.18 Å and 2 La at 3.30 to 3.34 Å, and lies 0.3 Å off the site.", "Much of the conduction-band bottom lies on La, whose 4f levels r²SCAN+rVV10 misplaces, so the defect's levels are less sure than usual."], "on_the_method": {"known_error": "Only two deep acceptors' levels were checked, which were 0.06 and 0.13 eV deeper than measured."}}, "run_times": {"this_property": ["Our DFT code, r²SCAN single point, 2 runs (8 atoms): 6 s (36 k-points) and 18 s (160 k-points) on 4 vCPUs (Intel Xeon).", "Our DFT code, r²SCAN single point with band energies, 4 runs (8 atoms, 36 k-points): from 8 s (bands at 20 k-points) to 18 s (bands at 110 k-points) on 4 vCPUs, summing to 52 s.", "Our DFT code, r²SCAN single point with band energies (8 atoms, 36 k-points, bands at 46 k-points): 5 s on 16 vCPUs (AMD EPYC).", "Our DFT code, HSE06 single point with band energies (8 atoms, 72 k-points, bands at 6 k-points): 4.0 min on 16 vCPUs (Intel Xeon).", "Our DFT code, r²SCAN single point with band energies (8 atoms, 96 k-points, bands at 4 k-points): 7 s on 4 vCPUs (AMD EPYC 9R45).", "Our DFT code, r²SCAN DFPT Γ-point phonons, permittivity and Born charges with their ground state (8 atoms, 96 k-points, 288-point k-mesh for the density and further k-points of its own for the field's response): 99 s on 16 vCPUs (AMD EPYC).", "pydefect, finite-size charge corrections, 14 runs: 2 to 4 s each on 4 vCPUs, summing to 40 s.", "Its runs, timed or not, include those on the perfect crystal, and the semilocal search for the defect's structures."]}}